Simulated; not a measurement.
{"material": "amorphous SiO₂/largely crystalline HfO₂ with an oxide layer of 75% Ba and 25% Lu", "family": "dipole layers between amorphous silica and largely crystalline hafnia", "design": {"dopant": "Ba", "codopant": "Lu", "share": 25}, "added_cations_1e14_per_cm2": {"Ba": 5.44, "Lu": 1.81}, "method": "Learned potentials made this structure. NEP89 quenched the two films, and PET-MAD relaxed them, and then, with every mass set to 25 u, melted the middle of the stack at 5000 K, held it at 3200 K for 4.5 ps, cooled it to 1400 K in 9 ps and then to 100 K, and relaxed it. r²SCAN at 500 eV (PAW, Γ point, dipole correction) then relaxed it for up to 12 steps, towards 0.12 eV/Å. Atoms tagged 0 stayed where the potentials put them, and those tagged 2 moved as one body. The undoped stacks' and crystalline oxides' values were calculated beforehand in the DFT code, with the same PAW files. A threshold shift is the vacuum step of a blank, which is the same stack with a layer of HfO₂, less this stack's.", "check_against_measurements": "This method missed its check: for six elements, differences between mean shifts were 0.32 V off, where 0.25 was allowed and predicting no change gives 0.44. That supports a large change's direction, and not its size. The other quantities are unchecked. No measured shift was compared for Ba. No measured shift was compared for Lu.", "limits": "There is no silicon channel, gate metal or fixed charge, and the layer was put at the interface by hand. The potentials have no explicit long-range electrostatics. PET-MAD's energies favour large dipoles more than r²SCAN's do, so it probably exaggerates differences between layers. The slab's free faces can set its gap. The melt's height is fixed by an assumed volume for each oxide, which the added thickness mostly repeats.", "note": "This is one small glass. Its step scatters from glass to glass by 0.6 to 1.2 V, depending on the layer, so only the mean of many is a prediction. A state's shares are as the DFT code divides it among the atoms, and another division would give other shares.", "zero_of_the_shifts": "The blank only adds HfO₂ to HfO₂, which should shift nothing, yet its vacuum step lies 0.26 ± 0.05 V from that of the stack with no layer, for an unknown cause. So the zero of these shifts is unsure by about that much, and those from the blank were mostly more negative than the measured ones.", "threshold_shift_of_all_cells_V": {"mean": -1.091, "standard_error": 0.083, "cells": 128, "mean_from_the_stack_with_no_layer": -0.827}, "r2SCAN": {"vacuum_step_hafnia_less_silica_eV": 0.213, "slab_gap_eV": 3.906, "highest_filled_state_shares": {"O": 0.94, "Si": 0.01, "Hf": 0.0, "Ba": 0.02, "Lu": 0.02}, "lowest_empty_state_shares": {"O": 0.65, "Si": 0.27, "Hf": 0.0, "Ba": 0.07, "Lu": 0.01}, "threshold_shift_V": -1.631, "largest_force_left_eV_per_angstrom": 0.35, "dopants": {"Ba": {"effective_coordination_number": 5.32, "oxygen_bond_angstrom": 2.732, "share_of_its_oxygens_on_Si": 0.72, "share_of_its_oxygens_on_Hf": 0.4}, "Lu": {"effective_coordination_number": 4.64, "oxygen_bond_angstrom": 2.181, "share_of_its_oxygens_on_Si": 0.78, "share_of_its_oxygens_on_Hf": 0.11}}, "Si_O_Si_bridges": 40, "oxygens_on_one_Si": 16, "O_O_bonds": 0}, "structure_from_the_learned_potentials": {"cell_angstrom": [10.5, 10.5, 30.0], "elements": "O O O O O O Si O O O O O Si Si O O Si O O Si O O Si Si O O O Si O Si Si O O O O O Si O O O Si O O Si Si Si O Si Si Si Si Si O O Si Si O O O O O Si O O Si O O O O O O O Hf O Hf Hf O Hf Hf Hf O Hf O O O O O O O Hf Hf O Hf Hf O O O O Hf O O O Hf O O O O Hf O O O O O Hf O O O Hf Hf Hf O Hf O O O Hf Hf O O O O O O O O O O Hf Hf O O O Hf O Ba Ba O O Ba O O O Ba O Lu Ba O Ba O O Lu", "tags": "11011101000011110100001111110101011001101010001011111001111110011000000121112121222212212121211121221121211211122111211112222122112212222121112211111111111111111", "positions_angstrom": [[6.78, 2.093, 12.076], [2.835, 2.616, 12.005], [5.738, 10.232, 6.506], [10.141, 5.984, 11.569], [0.858, 4.516, 14.092], [3.574, 0.243, 10.956], [6.43, 6.566, 7.734], [1.305, 8.175, 12.2], [1.25, 0.537, 7.619], [0.655, 1.933, 5.498], [3.642, 8.702, 6.944], [6.142, 5.999, 9.256], [10.412, 4.778, 17.253], [4.739, 6.249, 10.134], [10.053, 1.374, 9.284], [3.39, 7.858, 15.074], [0.728, 7.141, 8.135], [1.957, 1.963, 9.88], [9.621, 7.134, 5.588], [8.644, 1.46, 8.473], [10.139, 5.967, 7.892], [3.02, 0.403, 5.826], [5.901, 7.787, 12.564], [3.917, 1.004, 16.26], [6.968, 8.361, 11.484], [4.646, 2.465, 10.132], [8.628, 4.529, 14.462], [10.035, 3.75, 14.637], [0.461, 9.756, 5.393], [3.85, 9.146, 14.28], [0.999, 1.764, 8.655], [5.039, 6.753, 11.617], [2.16, 6.698, 7.483], [0.893, 7.393, 9.721], [9.936, 2.308, 13.882], [4.944, 6.432, 7.02], [1.363, 0.512, 6.002], [7.743, 2.271, 9.58], [8.369, 0.22, 11.148], [7.773, 0.113, 8.247], [4.59, 0.855, 9.827], [8.379, 9.39, 6.076], [9.09, 5.752, 17.238], [7.14, 9.61, 7.134], [4.124, 10.233, 6.883], [3.674, 7.267, 7.655], [0.127, 9.701, 14.13], [10.28, 2.947, 6.483], [0.189, 7.434, 11.218], [8.234, 9.296, 11.932], [2.341, 1.208, 11.292], [7.208, 1.275, 10.802], [3.896, 4.856, 10.44], [0.056, 8.493, 7.539], [9.87, 8.713, 6.087], [1.184, 9.627, 12.953], [2.64, 9.967, 13.583], [9.509, 8.531, 11.32], [4.962, 8.988, 13.097], [6.491, 6.898, 13.746], [4.942, 3.765, 12.697], [9.252, 5.818, 6.536], [8.962, 2.128, 7.021], [6.034, 0.312, 10.179], [4.158, 3.48, 11.335], [9.746, 4.379, 5.892], [3.961, 7.389, 9.25], [6.796, 8.162, 7.797], [7.65, 5.815, 6.942], [4.055, 0.388, 8.377], [0.745, 3.134, 7.799], [1.08, 0.442, 11.896], [5.347, 6.724, 23.077], [10.286, 4.234, 18.79], [5.366, 0.515, 19.157], [8.747, 5.741, 19.391], [5.346, 2.84, 24.55], [7.086, 8.452, 20.418], [3.597, 4.136, 24.18], [1.919, 0.409, 19.062], [1.847, 2.841, 24.552], [7.098, 9.387, 24.178], [0.097, 0.357, 22.792], [7.097, 2.886, 22.596], [5.189, 1.093, 17.263], [5.349, 8.092, 24.548], [5.347, 0.033, 24.602], [8.892, 4.238, 20.782], [3.595, 2.886, 22.595], [1.971, 5.775, 19.282], [3.597, 9.387, 24.178], [8.887, 1.694, 20.991], [7.095, 4.136, 24.18], [0.028, 2.919, 20.436], [5.4, 9.598, 20.793], [6.845, 4.525, 19.283], [3.597, 0.358, 22.788], [8.981, 10.329, 16.703], [8.845, 6.723, 23.078], [0.1, 8.137, 22.591], [3.731, 9.772, 18.927], [7.431, 1.777, 18.833], [0.097, 9.384, 24.179], [0.088, 1.531, 18.931], [3.598, 5.609, 22.791], [8.919, 9.472, 20.316], [1.78, 1.697, 20.928], [1.846, 6.722, 23.076], [1.885, 9.525, 20.643], [2.491, 0.488, 16.88], [0.127, 6.804, 19.197], [8.847, 8.092, 24.549], [8.846, 0.033, 24.607], [7.315, 2.93, 20.488], [8.766, 7.026, 20.966], [3.883, 4.593, 19.354], [0.098, 2.884, 22.598], [8.915, 0.231, 18.624], [0.164, 8.397, 20.428], [3.411, 3.03, 20.515], [0.369, 9.511, 18.626], [5.348, 1.473, 23.077], [3.598, 8.136, 22.593], [1.847, 5.282, 24.603], [5.346, 5.282, 24.604], [5.338, 5.93, 18.863], [1.847, 1.473, 23.079], [8.848, 2.842, 24.553], [6.948, 9.743, 18.753], [5.398, 2.02, 20.793], [8.843, 5.282, 24.606], [7.096, 5.609, 22.79], [1.695, 4.209, 20.546], [7.1, 8.137, 22.592], [1.846, 8.091, 24.547], [7.099, 0.361, 22.79], [1.848, 0.032, 24.605], [3.671, 8.418, 20.465], [0.096, 4.136, 24.182], [3.468, 1.791, 19.045], [5.485, 5.725, 16.942], [7.168, 7.08, 18.871], [8.849, 1.474, 23.081], [0.095, 5.609, 22.792], [1.088, 8.623, 16.333], [7.04, 3.452, 16.643], [4.551, 10.362, 15.155], [3.504, 7.081, 18.853], [7.093, 7.702, 16.116], [10.206, 3.507, 16.276], [8.002, 9.585, 13.491], [1.401, 5.471, 17.203], [0.332, 3.686, 11.696], [1.957, 6.987, 20.948], [5.464, 1.642, 13.765], [3.229, 5.046, 15.056], [7.084, 1.694, 14.893], [7.424, 4.909, 12.391], [4.015, 2.35, 15.314], [5.352, 7.004, 20.829], [8.919, 0.584, 14.676]]}, "structure_after_r2SCAN": {"cell_angstrom": [10.5, 10.5, 30.0], "elements": "O O O O O O Si O O O O O Si Si O O Si O O Si O O Si Si O O O Si O Si Si O O O O O Si O O O Si O O Si Si Si O Si Si Si Si Si O O Si Si O O O O O Si O O Si O O O O O O O Hf O Hf Hf O Hf Hf Hf O Hf O O O O O O O Hf Hf O Hf Hf O O O O Hf O O O Hf O O O O Hf O O O O O Hf O O O Hf Hf Hf O Hf O O O Hf Hf O O O O O O O O O O Hf Hf O O O Hf O Ba Ba O O Ba O O O Ba O Lu Ba O Ba O O Lu", "tags": "11011101000011110100001111110101011001101010001011111001111110011000000121112121222212212121211121221121211211122111211112222122112212222121112211111111111111111", "positions_angstrom": [[6.698, 2.341, 11.86], [3.095, 2.679, 12.021], [5.738, 10.232, 6.506], [10.038, 6.415, 11.715], [1.504, 5.205, 13.926], [3.554, 0.324, 10.884], [6.43, 6.566, 7.734], [1.472, 8.345, 12.193], [1.25, 0.537, 7.619], [0.655, 1.933, 5.498], [3.642, 8.702, 6.944], [6.142, 5.999, 9.256], [11.388, 5.37, 17.205], [4.814, 6.351, 10.178], [10.052, 1.331, 9.252], [3.964, 8.325, 15.359], [0.728, 7.141, 8.135], [1.899, 2.069, 9.928], [9.621, 7.134, 5.588], [8.644, 1.46, 8.473], [10.139, 5.967, 7.892], [3.02, 0.403, 5.826], [6.182, 7.841, 12.589], [4.663, 1.486, 16.343], [7.367, 8.438, 11.667], [4.689, 2.555, 10.049], [9.306, 5.209, 14.639], [10.742, 4.42, 14.59], [0.461, 9.756, 5.393], [4.338, 9.498, 14.365], [0.999, 1.764, 8.655], [5.172, 7.055, 11.556], [2.16, 6.698, 7.483], [0.94, 7.377, 9.732], [10.505, 3.007, 13.782], [4.944, 6.432, 7.02], [1.363, 0.512, 6.002], [7.707, 2.34, 9.456], [8.362, 0.464, 11.186], [7.773, 0.113, 8.247], [4.596, 0.922, 9.8], [8.379, 9.39, 6.076], [10.226, 6.523, 17.127], [7.14, 9.61, 7.134], [4.124, 10.233, 6.883], [3.674, 7.267, 7.655], [0.578, 9.844, 14.342], [10.28, 2.947, 6.483], [0.264, 7.744, 11.223], [8.509, 9.566, 11.991], [2.406, 1.352, 11.327], [7.176, 1.4, 10.703], [3.977, 4.963, 10.55], [0.056, 8.493, 7.539], [9.87, 8.713, 6.087], [1.519, 9.745, 13.064], [3.047, 10.019, 13.524], [9.79, 9.014, 11.158], [5.449, 9.128, 13.238], [6.658, 6.774, 13.678], [5.137, 4.011, 12.694], [9.252, 5.818, 6.536], [8.962, 2.128, 7.021], [6.036, 0.362, 10.155], [4.392, 3.547, 11.353], [9.746, 4.379, 5.892], [3.961, 7.389, 9.25], [6.796, 8.162, 7.797], [7.65, 5.815, 6.942], [4.055, 0.388, 8.377], [0.745, 3.134, 7.799], [1.238, 0.596, 12.102], [6.339, 7.424, 23.045], [11.064, 4.814, 18.696], [6.33, 1.138, 19.171], [9.726, 6.411, 19.323], [6.338, 3.54, 24.518], [8.072, 9.114, 20.39], [4.588, 4.836, 24.148], [2.839, 1.077, 19.076], [2.839, 3.541, 24.52], [8.09, 10.087, 24.146], [1.089, 1.057, 22.76], [8.088, 3.586, 22.564], [6.065, 1.393, 17.162], [6.341, 8.792, 24.516], [6.338, 0.732, 24.57], [9.868, 4.949, 20.777], [4.587, 3.585, 22.563], [3.04, 6.464, 19.251], [4.589, 10.087, 24.146], [9.834, 2.391, 20.923], [8.086, 4.836, 24.148], [0.99, 3.622, 20.401], [6.379, 10.276, 20.78], [7.853, 5.209, 19.218], [4.589, 1.058, 22.756], [9.758, 11.316, 16.684], [9.837, 7.422, 23.046], [1.092, 8.837, 22.56], [4.664, 10.455, 18.982], [8.264, 2.45, 18.844], [1.089, 10.084, 24.147], [1.046, 2.222, 18.933], [4.59, 6.309, 22.759], [9.876, 10.166, 20.373], [2.777, 2.382, 20.895], [2.838, 7.422, 23.044], [2.812, 10.171, 20.621], [3.261, 1.022, 16.983], [1.165, 7.47, 19.146], [9.839, 8.791, 24.517], [9.838, 0.733, 24.575], [8.273, 3.649, 20.474], [9.769, 7.694, 20.907], [4.943, 5.304, 19.412], [1.09, 3.584, 22.566], [9.842, 0.96, 18.657], [1.097, 9.06, 20.414], [4.405, 3.686, 20.459], [1.212, 10.214, 18.639], [6.34, 2.173, 23.045], [4.59, 8.836, 22.561], [2.838, 5.982, 24.571], [6.338, 5.982, 24.573], [6.366, 6.625, 18.767], [2.839, 2.172, 23.048], [9.84, 3.542, 24.521], [7.945, 10.429, 18.793], [6.355, 2.699, 20.785], [9.835, 5.982, 24.574], [8.087, 6.308, 22.758], [2.661, 4.865, 20.397], [8.092, 8.837, 22.56], [2.838, 8.791, 24.515], [8.091, 1.06, 22.758], [2.84, 0.732, 24.573], [4.648, 9.078, 20.45], [1.088, 4.836, 24.15], [4.456, 2.481, 18.95], [6.435, 6.19, 16.87], [8.171, 7.746, 18.792], [9.841, 2.174, 23.049], [1.086, 6.309, 22.76], [1.71, 8.936, 16.556], [7.653, 3.747, 16.676], [4.958, 10.912, 15.004], [4.544, 7.772, 18.787], [8.287, 7.598, 15.584], [11.154, 4.151, 16.17], [8.526, 9.91, 13.555], [2.421, 5.965, 17.243], [1.207, 4.587, 11.58], [2.983, 7.644, 20.919], [5.9, 2.06, 13.819], [4.147, 5.623, 15.114], [7.746, 2.322, 14.56], [7.949, 4.786, 12.559], [4.791, 2.903, 15.508], [6.357, 7.684, 20.79], [9.576, 1.117, 14.604]]}, "run_times": ["melt and quench of 2 cells with the learned potential PET-MAD, 64 runs (161 atoms): 1,954 to 5,116 s each on 4 vCPUs (AMD EPYC, Intel Xeon).", "r²SCAN relaxation, 128 runs (161 atoms): 110 to 1,022 s each on 16 vCPUs (AMD EPYC, Intel Xeon).", "HSE06 single point, 4 runs (161 atoms): 421 to 685 s each on 16 vCPUs (AMD EPYC, Intel Xeon)."]}